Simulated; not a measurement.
{"formula": "Ba3LaS4", "space_group": "P2/c", "property": "lattice thermal conductivity", "of": {"temperature_K": 600}, "method": {"name": "the phonons' Boltzmann equation with three-phonon, four-phonon and isotope scattering but none by electrons, and wave-like tunnelling between branches, on forces from r²SCAN+rVV10", "program": "The DFT code, phono3py 4.13 and FourPhonon 1.3, with our own scripts for the force constants", "known_error": "In our test on six metals, against the lattice's part in published calculations that have the electrons' scattering, three came within 15% and three were about 2 to 4 times too high, and four carbides and nitrides that we checked for their high values were 4 to 9 times too high."}, "notes": ["The crystal is taken as perfectly ordered, and any mixing of its elements on one kind of site, as in a solid solution, would usually lower the conductivity, and greatly if their masses differ widely.", "The conductivity is a mean over directions, for the perfect lattice as it is at 0 K, whether or not that survives to this temperature.", "The force constants were fitted to the forces in 86 randomly displaced supercells, without the long-range forces of Born charges, which need a gap.", "The strongest bonds set the cubic forces' share, which says little of a loosely held atom.", "The carriers' medians are weighted by the heat that each mode carries, and that of the free path needn't be the product of the other two. These medians follow whichever modes still carry the heat, so more scattering can raise them.", "Branches are counted from the lowest at each wavevector.", "The phonons' mesh has 441 wavevectors, and a listed mode's share of the heat is that of all its equivalent wavevectors together. The modes nearest Γ also stand for the longer waves that the mesh misses, so their shares, and those of the lowest frequencies, depend on the mesh. The four-phonon rates are sampled at random, so the lifetime and share of a mode that is scattered mostly that way can be far off.", "Tunnelling between branches is in the conductivity, and is left out of the shares of the heat and of the medians.", "An element's sites are numbered in the order in which the structure lists them.", "The heat capacity and the diffusivity too are the vibrations' alone.", "The supercells' electrons are smeared by 0.2 eV, which weakens any anomaly that comes from the Fermi surface.", "Wavevectors q are in the reciprocal axes of the conventional cell."], "caution": "Some of these results are doubtful; see the notes after them.", "values": {"conductivity_W_per_m_K": 3.7, "conductivity_by_axis_W_per_m_K": {"a": 3.6, "b": 3.6, "c": 3.7}, "principal_conductivities_W_per_m_K": [3.6, 3.6, 3.8], "isotopically_pure_conductivity_W_per_m_K": 3.7, "conductivity_in_100_nm_grains_W_per_m_K": 2.4, "conductivity_by_axis_within_one_100_nm_grain_W_per_m_K": {"a": 2.4, "b": 2.3, "c": 2.6}, "frequency_below_which_heat_is_carried_in_100_nm_grains_cm-1": {"50%": 54, "90%": 77}, "percent_of_heat_by_the_lowest_three_branches_in_100_nm_grains": 70, "lattice_thermal_diffusivity_mm2_per_s": 2.7, "isochoric_heat_capacity_MJ_per_m3_K": 1.35, "heat_carriers": {"median_free_path_nm": 40, "median_speed_km_per_s": 2.1, "median_lifetime_ps": 17, "percent_of_heat_capacity_that_carries_half_the_heat": 2.1}, "frequency_below_which_heat_is_carried_cm-1": {"50%": 49, "90%": 70}, "percent_of_heat_by_frequency_cm-1": {"0 to 20": 11, "20 to 30": 14, "30 to 40": 12, "40 to 50": 15, "50 to 60": 23, "60 to 70": 15, "70 to 80": 5, "80 to 90": 2, "over 90": 4}, "percent_of_heat_by_branch": {"1": 35, "2": 19, "3": 24, "4": 8, "5": 4, "6": 2, "7 to 48": 8}, "modes_that_carry_the_most_heat": [{"branch": 3, "at": "q = (0, 0, 1/9)", "equivalent_wavevectors": 2, "frequency_cm-1": 22, "speed_km_per_s": 4.1, "lifetime_ps": 110, "percent_of_heat": 3.2}, {"branch": 1, "at": "q = (0, 1/7, 0)", "equivalent_wavevectors": 2, "frequency_cm-1": 12, "speed_km_per_s": 2.1, "lifetime_ps": 330, "percent_of_heat": 2.9}, {"branch": 1, "at": "q = (1/7, 1/7, 0)", "equivalent_wavevectors": 4, "frequency_cm-1": 18, "speed_km_per_s": 2.1, "lifetime_ps": 180, "percent_of_heat": 2.8}, {"branch": 3, "at": "q = (1/7, 0, 0)", "equivalent_wavevectors": 2, "frequency_cm-1": 27, "speed_km_per_s": 4.0, "lifetime_ps": 69, "percent_of_heat": 2.5}, {"branch": 1, "at": "q = (0, 1/7, 1/9)", "equivalent_wavevectors": 4, "frequency_cm-1": 17, "speed_km_per_s": 2.3, "lifetime_ps": 94, "percent_of_heat": 1.6}, {"branch": 2, "at": "q = (1/7, 0, −1/9)", "equivalent_wavevectors": 2, "frequency_cm-1": 15, "speed_km_per_s": 2.3, "lifetime_ps": 110, "percent_of_heat": 1.3}, {"branch": 1, "at": "q = (1/7, 0, −1/9)", "equivalent_wavevectors": 2, "frequency_cm-1": 14, "speed_km_per_s": 2.1, "lifetime_ps": 100, "percent_of_heat": 1.0}, {"branch": 3, "at": "q = (1/7, 2/7, −1/9)", "equivalent_wavevectors": 4, "frequency_cm-1": 51, "speed_km_per_s": 3.5, "lifetime_ps": 25, "percent_of_heat": 0.8}], "heat_capacity_weighted_anharmonic_linewidth_percent_of_frequency": 3.5, "that_linewidth_without_four_phonon_scattering_percent": 1.4, "cubic_forces_at_classical_thermal_displacements_percent_of_harmonic": 26, "four_phonon_percent_of_heat_carrying_phonons_scattering": 19, "tunnelling_percent_of_conductivity": 5}, "structure": {"cell": {"a": 7.665, "b": 8.827, "c": 7.601, "beta": 109.54}, "sites": [["Ba", "2e", 0, 0.1236, 0.25], ["Ba", "2e", 0, 0.6241, 0.25], ["Ba", "2f", 0.5, 0.376, 0.25], ["La", "2f", 0.5, 0.8767, 0.25], ["S", "4g", 0.2599, 0.361, 0.5128], ["S", "4g", 0.271, 0.1153, 0.9983]], "relaxed_in": "r²SCAN+rVV10", "starting_structure": "a calculated one from the Alexandria database"}, "ground_state": {"method": "r²SCAN+rVV10", "program": "dft", "energy_above_hull_meV_per_atom": 30, "magnetic_order": "none"}, "notes_on_the_results": {"notes": ["Its phonons live so long that scattering by electrons, which is left out, may well dominate. So the conductivity may be several times too high, and fall too fast with temperature.", "The direction of the lowest principal value lies along b.", "In r²SCAN+rVV10 the crystal has no gap, or one of under 0.1 eV. Heat that electrons carry, which is most of a good metal's, is left out, and so is their scattering of phonons. In our test, InAs, InSb and black phosphorus, whose calculated gaps are under 0.1 eV, came within 13% of their measured conductivities. Cu, TiC and θ-TaN came within 15% of the lattice's part in published calculations that have that scattering, but W was 4 times as high. Al was about 2 to 3.5 times as high as published even without it. TiN, HfN, TaC and NbC, which were checked for their high values, were 4 to 9 times as high as published lattice parts.", "The conductivity would be 27% higher without four-phonon scattering, and unchanged in the relaxation-time approximation.", "Our own correction for the longest sound waves, which phono3py's mesh samples poorly, gives 9% of the conductivity.", "The grains' walls are taken to scatter every phonon. The conductivity in grains includes 0.20 W/(m K) of tunnelling, which was calculated again with the walls' scattering added to the modes' widths. The values by axis within one grain include tunnelling.", "Tunnelling isn't calculated again for the mean values without four-phonon scattering and with one isotope of each element, but is held at 0.20 W/(m K).", "By the fitted force constants, the lowest optical mode at Γ is 70 cm⁻¹, with 85% of its kinetic energy on Ba (42% on Ba2 and 24% on Ba3) and 10% on S; and the lowest mode of the waves that double the cell, at q = (0, 1/2, 0), is 38 cm⁻¹, with 52% of its kinetic energy on Ba (39% on Ba1), 30% on La and 18% on S (14% on S2). Under 40 cm⁻¹ the fit can be off by tens of cm⁻¹, and can hide a weak instability. A mode can be low because its atoms are heavy, so these shares needn't show which atom is held most loosely.", "A separate calculation of its harmonic spectrum, by frozen waves, found no imaginary mode at its own wavevectors."]}, "run_times": {"this_property": ["Drawing of randomly displaced supercells: 2 s on 4 vCPUs (AMD EPYC).", "r²SCAN+rVV10 single point, 90 runs: from 20 s (64 atoms, 9 k-points) to 93 s (80 atoms, 16 k-points) on 16 vCPUs, summing to 73 min.", "phono3py and FourPhonon, phonon Boltzmann transport with three-phonon scattering and randomly sampled four-phonon processes, after a fit of force constants to given forces (16 atoms, 441 three-phonon q-points): 7.0 min on 16 vCPUs (AMD EPYC).", "Together these used 21 vCPU-hours."]}}